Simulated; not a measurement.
{"formula": "Ba3Te2O9", "space_group": "P6_3/mmc", "property": "effective masses", "method": {"name": "r²SCAN without spin–orbit coupling or phonons, as the bare bands' conductivity masses, averaged over each edge's carriers at 300 K", "program": "The DFT code and BoltzTraP2 26.3.1", "known_error": "In our tests against HSE06 with spin–orbit coupling, r²SCAN's mean masses were 8% off for the electrons of 12 semiconductors and 13% off for the holes of nine, which were mostly too light."}, "notes": ["A carrier's mass is the harmonic mean over directions.", "The distance to the next band is the least at one k-point, among the states within 0.1 eV of the edge.", "The remaining notes are on the crystal's structure and ground state.", "The gap in r²SCAN is typically 20 to 30% too narrow, by our tests."], "values": {"electron_mass_mₑ": 0.5, "electron_masses_by_direction_mₑ": {"in the ab plane": 0.51, "along c": 0.5}, "electron_density_of_states_mass_mₑ": 0.49, "effective_density_of_conduction_states_at_300_K_per_cm3": 8.6e+18, "conduction_bottom_at": "Γ", "distance_to_the_next_conduction_band_eV": 0.45, "hole_mass_mₑ": 3.0, "hole_masses_by_direction_mₑ": {"in the ab plane": 3.0, "along c": 2.9}, "hole_density_of_states_mass_mₑ": 2.9, "effective_density_of_valence_states_at_300_K_per_cm3": 1.3e+20, "valence_top_at": "Γ", "distance_to_the_next_valence_band_eV": 0.0}, "structure": {"cell": {"a": 5.88, "c": 14.359}, "sites": [["Ba", "2c", "1/3", "2/3", 0.25], ["Ba", "4f", "1/3", "2/3", 0.5608], ["Te", "4e", 0, 0, 0.1495], ["O", "6h", 0.8572, 0.7144, 0.25], ["O", "12k", 0.1634, 0.3268, 0.0911]], "relaxed_in": "r²SCAN", "starting_structure": "a measured one from the Crystallography Open Database"}, "ground_state": {"method": "r²SCAN", "program": "dft", "energy_above_hull_meV_per_atom": 0, "magnetic_order": "none"}, "run_times": {"this_property": ["r²SCAN single point with band energies, 6 runs (28 atoms, 32 k-points): from 6 s (bands at 16 k-points) to 28 s (bands at 320 k-points) on 16 vCPUs (AMD EPYC), summing to 1.8 min.", "BoltzTraP2, band interpolation and Boltzmann transport (28 atoms, 14 bands, 190 irreducible k-points): 12 s on 4 vCPUs (AMD EPYC).", "Together these used 29 vCPU-minutes."]}}